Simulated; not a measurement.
{"title": "CH₃* + H* → CH₄(g), at the two atoms of one dimer (In–CH₃ and P–H) on InP(001)-2×4 with mixed dimers", "sort": "recombinative desorption", "process": "epitaxy on InP from the vapour, or its doping, pretreatment or contamination", "equation": "CH₃* + H* → CH₄(g)", "surface": "InP(001)-2×4 with mixed dimers: one In–P dimer on a whole layer of paired In atoms. It is clean but for the reacting site. The site is the two atoms of one dimer (In and P), of which the first bears CH₃ and the second H. In the equation, * marks a group on the surface.", "series": [{"series": "recombinative desorption, as the reaction changes (crystal: InP; face: (001)-2×4 with mixed dimers; cover of the other sites: none; site: the two atoms of one dimer)", "what_changes": "the reaction", "here": "CH₃* + H* → CH₄(g), at the two atoms of one dimer (In–CH₃ and P–H)"}, {"series": "recombinative desorption, as the crystal changes (reaction: CH₃* + H* → CH₄(g); face: (001)-2×4 with mixed dimers; cover of the other sites: none; site: the two atoms of one dimer)", "what_changes": "the crystal", "here": "InP, at the two atoms of one dimer (In–CH₃ and P–H)"}, {"series": "recombinative desorption, as the face changes (reaction: CH₃* + H* → CH₄(g); crystal: InP; cover of the other sites: none)", "what_changes": "the face", "here": "(001)-2×4 with mixed dimers, at the two atoms of one dimer (In–CH₃ and P–H)"}], "method": {"slab": "The slab has 7 atomic layers, and was built at the bulk's r²SCAN+rVV10 lattice constants. Its lowest two layers are held, as is the underside's ending of H on three dangling bonds in four. The top's reconstruction and cover were chosen, and weren't tested against others. For this record DFT relaxed all but the 56 held atoms of the slab's 129 (In₅₀P₅₀CH₂₈), in a periodic cell of 16.65 by 16.65 Å at 90° (2.77 nm²) that is 25 Å high.", "dft": "Plane-wave PAW DFT in our DFT code, with a cutoff of 510 eV (around which the plane waves fade out), the single k-point (0.25, 0.25), Gaussian smearing of 0.02 eV and a dipole correction. Each gas is one molecule in a box, at the same cutoff. Structures were converged on r²SCAN+rVV10's own forces, to 0.03 eV/Å unless a doubt says otherwise, by our optimiser, in which a learned potential only chooses the next point. Each energy is then a single point with a search for lower electronic states, magnetic ones included. The values in HSE06-D3(BJ), rev-vdW-DF2, RPBE and ωB97M-V are such single points on r²SCAN+rVV10's structures, and not those methods' own minima or saddles. RPBE has no dispersion term, so can put a state that dispersion binds, as it does a large adsorbed molecule, far too high.", "search": "Paths were searched with the potential PET-MAD (PET-MAD-S 1.6, learned from r²SCAN without spin), with D3(BJ) added. From 1 choice of reacting atoms it relaxed 95 poses with the bonds half made, tried to climb from 1 of them to saddles, and drove the bonds from 10 other starts, and found 9 paths, repeats included. One of the lowest paths was then tried in DFT. Each saddle has a negative curvature in DFT, and was followed down on both sides. A lower path, or another reaction altogether, may exist.", "zero_point_terms": "They are harmonic, from the vibrations of 11 atoms at and around the reacting bonds, with all the others held. Each is for r²SCAN+rVV10's own states, and needn't suit a method whose value is between others.", "warnings": "The optimiser's points go through the program's interface for dynamics, which can warn of a trajectory's energy whenever the search jumps to an unrelated structure. A real change of electronic state at a given structure shows against its single point, and is then listed as a doubt."}, "known_errors": ["This sort of step missed our check against measurements. Against 6 measured barriers to the desorption of H₂ from Si, Ge and diamond, and of HCl and HBr from Ge, with zero-point terms added and the lowest of our mechanisms for each, r²SCAN+rVV10 was off by 0.33 eV on average (15% of their mean size), and too high in 4. On the same structures the error was 0.34 eV (15%) in HSE06-D3(BJ), 0.43 eV (19%) in rev-vdW-DF2, 0.49 eV (21%) in RPBE. Of 8 differences over 0.3 eV between those cases, r²SCAN+rVV10 had the right sign in 8, and was off by 0.63 eV (39%) on average. Most of the references rest on desorption peaks with an assumed prefactor, and are uncertain by about 15%. The largest misses, on diamond, are each for one mechanism. ", "In 94 random steps of this kind, a second search with two to four times the tries found a path more than 0.1 eV lower, or one with no barrier, in 6, where barriers averaged 1.0 eV. Six slower ones hadn't ended, and neither search can find a mechanism that wasn't among its routes.", "On our structures, mostly of non-metals, VASP's single points repeated 133 of r²SCAN+rVV10's barriers to 0.008 eV on average (1% of their mean size), and 159 reaction energies to 0.012 eV (1%). A finer k-mesh moved such values by under 0.01 eV on average (under 1%), and by 0.17 eV at most.", "Energies are electronic ones, extrapolated to no smearing, with no zero-point, thermal or entropy terms and no spin–orbit coupling. They hold for this slab and coverage, and the slab's size wasn't varied for this case."], "reacting_bonds": {"site_and_mechanism": "the two groups join and leave", "bonds_to_form": ["C126–H125"], "bonds_to_break": ["In2–C126", "P3–H125"]}, "outcome": "One saddle was found on the path.", "values": [{"quantity": "barrier", "definition": "The energy of the saddle less that of the surface before the step.", "eV": {"r²SCAN+rVV10": 1.54, "HSE06-D3(BJ)": 1.62, "rev-vdW-DF2": 1.51, "RPBE": 1.57, "ωB97M-V": 1.84}, "agreement": "The slab's 4 methods with dispersion span 0.33 eV, or 21% of r²SCAN+rVV10's value.", "zero_point_term_to_add_eV": {"r²SCAN+rVV10": -0.09}}, {"quantity": "reverse barrier", "definition": "The energy of the saddle less that of the path's end.", "eV": {"r²SCAN+rVV10": 1.78, "HSE06-D3(BJ)": 1.83, "rev-vdW-DF2": 1.8, "RPBE": 1.93, "ωB97M-V": 2.01}, "agreement": "The slab's 4 methods with dispersion span 0.23 eV, or 13% of r²SCAN+rVV10's value.", "zero_point_term_to_add_eV": {"r²SCAN+rVV10": -0.16}}, {"quantity": "reaction energy", "definition": "The energy of the products apart less that of the surface before the step. It's negative where the step releases energy. The surface after is the lowest of 2 relaxed forms.", "eV": {"r²SCAN+rVV10": -0.11, "HSE06-D3(BJ)": -0.08, "rev-vdW-DF2": -0.21, "RPBE": -0.41, "ωB97M-V": -0.03}, "agreement": "The slab's 4 methods with dispersion agree on the sign, and span 0.18 eV, or 164% of r²SCAN+rVV10's value. RPBE, without dispersion, has the same sign as r²SCAN+rVV10.", "zero_point_term_to_add_eV": {"r²SCAN+rVV10": 0.04}}, {"quantity": "reaction energy before anything leaves", "definition": "The energy of the path's end less that of the surface before the step.", "eV": {"r²SCAN+rVV10": -0.23, "HSE06-D3(BJ)": -0.21, "rev-vdW-DF2": -0.29, "RPBE": -0.36, "ωB97M-V": -0.17}, "agreement": "The slab's 4 methods with dispersion agree on the sign, and span 0.12 eV, or 52% of r²SCAN+rVV10's value. RPBE, without dispersion, has the same sign as r²SCAN+rVV10.", "zero_point_term_to_add_eV": {"r²SCAN+rVV10": 0.07}}, {"quantity": "desorption energy of what leaves", "definition": "The energy of the products apart less that of the path's end. It includes the surface's relaxation afterwards, and no barrier to it was searched for.", "eV": {"r²SCAN+rVV10": 0.12, "HSE06-D3(BJ)": 0.13, "rev-vdW-DF2": 0.08, "RPBE": -0.06, "ωB97M-V": 0.14}, "agreement": "The slab's 4 methods with dispersion agree on the sign, and span 0.06 eV, or 50% of r²SCAN+rVV10's value. RPBE, without dispersion, has the opposite sign to r²SCAN+rVV10.", "zero_point_term_to_add_eV": {"r²SCAN+rVV10": -0.03}}], "rate_constants": {"about": "log₁₀ of rates in s⁻¹ over one saddle at one site, by harmonic transition-state theory. Each takes its method's energies, and r²SCAN+rVV10's quantum vibrations of the atoms that the zero-point terms cover, with those under 50 cm⁻¹ raised to that. The spread is that of the methods with dispersion. It isn't the whole error, since tunnelling, other paths, anharmonic motion and the other atoms' entropy are left out. None is given where a barrier is too low for the theory, or from a molecule that the method binds by under 3kT. They haven't been checked against measurements, and aren't rates of growth or etching.", "tables": [{"of": "From the surface before the step over the saddle.", "rates": [{"celsius": 400, "log10_per_second": {"r²SCAN+rVV10": 1.6, "HSE06-D3(BJ)": 1.1, "rev-vdW-DF2": 1.9, "RPBE": 1.5, "ωB97M-V": -0.6}, "spread_in_decades": 2.5}, {"celsius": 550, "log10_per_second": {"r²SCAN+rVV10": 3.7, "HSE06-D3(BJ)": 3.2, "rev-vdW-DF2": 3.9, "RPBE": 3.5, "ωB97M-V": 1.8}, "spread_in_decades": 2.1}, {"celsius": 700, "log10_per_second": {"r²SCAN+rVV10": 5.1, "HSE06-D3(BJ)": 4.7, "rev-vdW-DF2": 5.2, "RPBE": 5.0, "ωB97M-V": 3.5}, "spread_in_decades": 1.7}]}]}, "states": {"about": "All of these are r²SCAN+rVV10's, unless a key names another method. An atom's number is its place in the cell, and a bonded neighbour is any atom within about 1.3 times the sum of the covalent radii, which at a saddle can be a mere contact. Energies count from the surface before the step, with any arriving gas far away. An imaginary wavenumber is from DFT's curvature along a direction that the optimiser's model gave, so its size is a lower limit. Stiff vibrations are the harmonic ones above 1300 cm⁻¹, of the atoms around the reacting bonds alone. A slab's gap and edges are those of the whole thin slab at its k-points, surface states and underside included, so they aren't the material's own. Those points omit Γ, so they can overstate even the slab's gap, and serve only to compare states. Where a molecule has no bound empty level, its LUMO is a state of its box. The dipole is the whole cell's, and is positive where its positive end is on top.", "in_order": [{"state": "the surface before the step", "is": "a minimum", "energy_eV": 0.0, "lengths_Å": {"C126–H125": 3.9, "In2–C126": 2.17, "P3–H125": 1.42}, "stiff_vibrations_per_cm": [1450, 1452, 2389, 3042, 3131, 3132], "bonded_neighbours_Å": {"In2": "C126 2.17, P3 2.73, In11 2.84, In10 2.84", "P3": "H125 1.42, In15 2.60, In14 2.60, In2 2.73", "H125": "P3 1.42", "C126": "H129 1.09, H128 1.09, H127 1.09, In2 2.17"}, "bader_charges_e": {"In2": 0.66, "P3": -0.14, "H125": -0.5, "C126": -0.35}, "gap_eV": {"r²SCAN+rVV10": 1.34, "HSE06-D3(BJ)": 1.67}, "band_edges_from_the_vacuum_eV": {"r²SCAN+rVV10": {"highest_filled": -4.63, "lowest_empty": -3.3}, "HSE06-D3(BJ)": {"highest_filled": -4.75, "lowest_empty": -3.08}}, "dipole_e_Å": 0.31}, {"state": "the path's start", "is": "a minimum", "energy_eV": 0.0, "lengths_Å": {"C126–H125": 3.86, "In2–C126": 2.17, "P3–H125": 1.42}}, {"state": "the saddle", "is": "a saddle", "energy_eV": 1.54, "lengths_Å": {"C126–H125": 1.57, "In2–C126": 2.39, "P3–H125": 1.67}, "angles_deg": {"In2–C126–H125": 58, "P3–H125–C126": 176}, "imaginary_wavenumber_per_cm": 1217, "stiff_vibrations_per_cm": [1441, 1455, 3003, 3082, 3133], "bonded_neighbours_Å": {"In2": "H125 2.06, C126 2.39, P3 2.76, In11 2.82, In10 2.82", "P3": "H125 1.67, In15 2.56, In14 2.56, In2 2.76", "H125": "P3 1.67, In2 2.06", "C126": "H129 1.09, H127 1.09, H128 1.10, In2 2.39"}, "bader_charges_e": {"In2": 0.57, "P3": -0.81, "H125": 0.11, "C126": -0.38}, "gap_eV": {"r²SCAN+rVV10": 1.38, "HSE06-D3(BJ)": 1.72}, "dipole_e_Å": 0.32}, {"state": "the path's end", "is": "a minimum", "energy_eV": -0.23, "lengths_Å": {"C126–H125": 1.09, "In2–C126": 3.36, "P3–H125": 3.34}, "bonded_neighbours_Å": {"In2": "P3 2.57, In11 2.82, In10 2.82", "P3": "In15 2.56, In14 2.56, In2 2.57", "H125": "C126 1.09", "C126": "H127 1.09, H129 1.09, H128 1.09, H125 1.09"}, "bader_charges_e": {"In2": 0.47, "P3": -0.83, "H125": -0.01, "C126": -0.01}, "gap_eV": {"r²SCAN+rVV10": 1.38, "HSE06-D3(BJ)": 1.71}, "dipole_e_Å": 0.36}, {"state": "the surface after the step", "is": "a minimum", "bonded_neighbours_Å": {"In2": "P3 2.56, In11 2.82, In10 2.82", "P3": "In15 2.56, In14 2.56, In2 2.56"}, "bader_charges_e": {"In2": 0.45, "P3": -0.83}, "gap_eV": {"r²SCAN+rVV10": 1.38, "HSE06-D3(BJ)": 1.7}, "band_edges_from_the_vacuum_eV": {"r²SCAN+rVV10": {"highest_filled": -4.67, "lowest_empty": -3.29}, "HSE06-D3(BJ)": {"highest_filled": -4.77, "lowest_empty": -3.07}}, "dipole_e_Å": 0.25}, {"state": "the leaving gas", "is": "a molecule of CH₄", "lengths_Å": {"C126–H125": 1.09}, "bonded_neighbours_Å": {"H125": "C126 1.09", "C126": "H129 1.09, H128 1.09, H125 1.09, H127 1.09"}, "bader_charges_e": {"H125": -0.01, "C126": 0.02}, "homo_lumo_gap_eV": {"r²SCAN+rVV10": 9.74, "HSE06-D3(BJ)": 10.18}}]}, "structures": {"about": "Positions in Å of the reacting groups and the atoms that hold them, with the vacuum along +z. The slab is periodic in its plane, so two bonded atoms may be printed a cell apart. The minima and saddles are r²SCAN+rVV10's.", "the path's start": "In2 8.39 7.07 16.14; P3 8.39 9.73 15.52; In10 6.23 6.28 14.48; In11 10.56 6.32 14.47; In14 6.29 10.34 14.11; In15 10.49 10.32 14.10; H125 8.41 10.54 16.68; C126 8.39 7.03 18.31; H127 7.50 7.54 18.69; H128 8.40 6.00 18.66; H129 9.28 7.54 18.69", "the saddle": "In2 8.39 7.23 15.76; P3 8.40 9.99 15.70; In10 6.09 6.29 14.44; In11 10.70 6.33 14.43; In14 6.37 10.33 14.16; In15 10.41 10.30 14.16; H125 8.40 8.90 16.96; C126 8.40 7.79 18.08; H127 7.51 8.22 18.53; H128 8.40 6.72 18.32; H129 9.30 8.22 18.52", "the path's end": "In2 8.39 7.43 15.50; P3 8.39 9.98 15.83; In10 6.04 6.27 14.45; In11 10.74 6.30 14.44; In14 6.48 10.34 14.17; In15 10.30 10.32 14.16; H125 8.43 7.75 18.31; C126 8.43 6.77 18.79; H127 7.55 6.69 19.42; H128 8.41 5.96 18.05; H129 9.33 6.67 19.39"}, "run_times": ["relaxations with the learned potential PET-MAD and D3(BJ) (129 atoms): 41 s on 8 vCPUs (Intel Xeon).", "search for the step's paths with the learned potential PET-MAD and D3(BJ) (129 atoms): 1,829 s on 16 vCPUs (AMD EPYC).", "r²SCAN+rVV10 relaxation in our DFT code, with the learned potential PET-MAD choosing the steps, 3 runs (124 to 129 atoms): 69 to 620 s each on 16 vCPUs (AMD EPYC, Intel Xeon).", "r²SCAN+rVV10 single point in our DFT code, with a search for lower electronic states, 7 runs (124 to 129 atoms): 137 to 762 s each on 16 vCPUs (AMD EPYC, Intel Xeon).", "r²SCAN+rVV10 search for saddles and their ends in our DFT code, with the learned potential PET-MAD choosing the steps (129 atoms): 1,673 s on 16 vCPUs (Intel Xeon).", "r²SCAN+rVV10 relaxation of a molecule in our DFT code, with the learned potential PET-MAD choosing the steps (5 atoms): 32 s on 8 vCPUs (AMD EPYC 9755).", "r²SCAN+rVV10 single point of a molecule in our DFT code, with a search for lower electronic states (5 atoms): 42 s on 8 vCPUs (AMD EPYC 9755).", "rev-vdW-DF2 single point of a molecule in our DFT code, with a search for lower electronic states (5 atoms): 27 s on 8 vCPUs (AMD EPYC 9755).", "RPBE single point of a molecule in our DFT code, with a search for lower electronic states (5 atoms): 9 s on 8 vCPUs (AMD EPYC 9755).", "HSE06-D3(BJ) single point of a molecule in our DFT code, with a search for lower electronic states (5 atoms): 27 s on 8 vCPUs (AMD EPYC 9755).", "ωB97M-V single point of a molecule in our DFT code, with a search for lower electronic states (5 atoms): 60 s on 8 vCPUs (AMD EPYC 9755).", "rev-vdW-DF2 single point in our DFT code, with a search for lower electronic states (129 atoms): 141 s on 16 vCPUs (AMD EPYC).", "RPBE single point in our DFT code, with a search for lower electronic states (129 atoms): 321 s on 16 vCPUs (Intel Xeon Platinum 8259CL).", "HSE06-D3(BJ) single point in our DFT code, with a search for lower electronic states (129 atoms): 2,117 s on 16 vCPUs (Intel Xeon).", "a run of our DFT code that needed more memory, 2 runs (124 to 129 atoms): 2,092 to 2,247 s each on 16 vCPUs (Intel Xeon).", "ωB97M-V single point in our DFT code, with a search for lower electronic states (129 atoms): 2,473 s on 32 vCPUs (Intel Xeon).", "rev-vdW-DF2 single points on 3 structures in our DFT code, with a search for lower electronic states (129 atoms): 1,047 s on 16 vCPUs (Intel Xeon).", "RPBE single points on 3 structures in our DFT code, with a search for lower electronic states (129 atoms): 449 s on 16 vCPUs (Intel Xeon).", "HSE06-D3(BJ) single points on 3 structures in our DFT code, with a search for lower electronic states (129 atoms): 4,782 s on 16 vCPUs (Intel Xeon).", "ωB97M-V single points on 3 structures in our DFT code, with a search for lower electronic states (129 atoms): 11,090 s on 32 vCPUs (Intel Xeon).", "r²SCAN+rVV10 force constants by finite differences in our DFT code, 4 runs (124 to 129 atoms): 656 to 2,634 s each on 16 vCPUs (AMD EPYC, Intel Xeon).", "r²SCAN+rVV10 force constants by finite differences in our DFT code (5 atoms): 106 s on 8 vCPUs (AMD EPYC 9755)."]}